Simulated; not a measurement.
{"material": "amorphous Sb₂₆Ge₂₀S₄₉Se₅", "nominal_atomic_percent": {"Ge": 20.0, "S": 49.0, "Sb": 26.0, "Se": 5.0}, "how_its_cells_were_made": "A learned potential (a NEP) cooled 6 melts of about 100 atoms (starting temperature 1200 K) at 0.7 K/ps, under 0.3 GPa, and another, PET-MAD, annealed them. VASP, in r²SCAN+rVV10 without spin, then relaxed each glass's atoms and volume at 0 K. The melts were cooled under a load, which was chosen to bring six trial glasses near their measured densities. So fast a quench leaves more disorder than a real glass has, and the composition may really crystallise or unmix.", "cell": "Number 3 of 6. One cell's values scatter about the glass's.", "atoms_in_the_cell": {"Ge": 20, "S": 49, "Sb": 26, "Se": 5}, "structure": {"method": "A learned potential's quench, last relaxed in r²SCAN+rVV10 by our DFT code.", "cubic_cell_side_angstrom": 14.009, "positions_angstrom": {"Ge": [[2.85, 4.17, 4.25], [12.9, 12.62, 3.75], [11.14, 5.51, 7.61], [11.02, 7.7, 13.29], [0.97, 0.71, 9.89], [7.99, 2.49, 10.56], [13.32, 8.12, 6.37], [11.23, 4.56, 0.84], [4.3, 4.15, 0.73], [2.02, 2.08, 6.98], [4.19, 11.47, 12.1], [8.4, 0.29, 5.45], [0.52, 13.81, 13.1], [13.4, 10.73, 0.95], [12.35, 7.67, 1.46], [4.89, 12.95, 0.71], [12.6, 2.4, 7.03], [1.58, 5.3, 13.08], [11.2, 5.62, 4.33], [10.89, 1.56, 12.76]], "S": [[0.79, 3.53, 3.7], [8.42, 3.68, 2.97], [12.01, 3.46, 12.99], [11.21, 8.95, 6.92], [3.7, 3.27, 6.19], [9.08, 13.31, 3.62], [5.98, 11.35, 13.55], [8.41, 4.57, 11.25], [12.63, 10.31, 12.91], [2.78, 0.63, 8.5], [4.72, 11.68, 10.03], [2.74, 9.92, 12.8], [11.69, 11.37, 2.31], [0.99, 12.21, 0.7], [13.01, 0.5, 8.66], [9.51, 5.74, 5.93], [9.66, 2.08, 5.86], [1.05, 12.82, 11.0], [8.28, 13.17, 7.39], [11.19, 7.67, 3.49], [3.47, 2.47, 13.53], [1.01, 0.77, 5.47], [10.29, 10.8, 10.53], [9.31, 9.28, 13.92], [6.65, 6.22, 4.02], [13.2, 5.57, 1.35], [0.81, 11.58, 4.17], [2.77, 6.37, 4.37], [7.23, 2.72, 8.48], [3.54, 13.45, 13.02], [6.11, 7.47, 12.12], [3.72, 12.53, 2.54], [12.96, 0.6, 2.64], [13.76, 7.36, 8.65], [12.18, 13.77, 12.63], [12.82, 5.67, 6.0], [9.67, 5.97, 0.22], [6.44, 4.42, 0.24], [8.38, 7.65, 8.8], [6.37, 0.5, 1.21], [9.31, 1.66, 0.29], [0.58, 3.52, 7.85], [11.28, 3.59, 8.65], [0.55, 7.2, 12.44], [0.23, 8.88, 1.83], [2.41, 4.57, 10.91], [6.35, 1.48, 11.66], [11.7, 12.8, 5.65], [3.26, 6.08, 0.4]], "Sb": [[7.81, 7.75, 2.43], [4.27, 9.21, 4.02], [13.04, 12.21, 7.6], [2.44, 6.49, 6.85], [5.13, 6.16, 7.72], [6.25, 7.9, 5.74], [1.28, 1.37, 2.58], [7.71, 11.07, 10.59], [10.8, 3.19, 3.1], [1.69, 12.51, 6.28], [2.55, 8.03, 11.23], [4.93, 8.78, 9.03], [7.74, 0.07, 13.2], [7.5, 9.82, 7.96], [2.79, 9.36, 7.17], [5.2, 11.91, 4.46], [6.06, 5.01, 11.88], [8.31, 8.34, 11.49], [7.51, 11.52, 2.77], [6.28, 0.51, 7.96], [7.83, 3.76, 5.35], [0.84, 9.47, 9.37], [0.42, 3.24, 10.72], [1.01, 2.66, 13.68], [11.02, 7.81, 9.06], [10.42, 11.36, 12.92]], "Se": [[6.17, 1.14, 5.36], [9.9, 1.09, 10.63], [8.58, 9.63, 4.13], [5.54, 8.87, 1.8], [4.51, 3.22, 2.92]]}}, "density": {"method": "The volume that VASP's r²SCAN+rVV10 gave after the learned potential's quench.", "known_error": "It was about 4% under the measured density in 32 chalcogenide glasses and films.", "g_per_cm3": 3.98}, "thermal_conductivity": {"method": "Calculated by the harmonic theory of Allen and Feldman, in r²SCAN+rVV10 without spin, by our plane-wave PAW DFT code. That relaxed the cell's atoms again at its volume, to 0.003 eV/Å, and found its force constants by perturbation theory, at 300 eV and Γ. They were interpolated to 4×4×4 wavevectors, with the long-ranged forces of the Born charges. A mode's diffusivity sums its couplings to the others by the heat flux, and we gave that sum's delta function a Gaussian's standard deviation of 0.49 meV, which is four spacings of the lower half of the modes. The modes have Bose–Einstein statistics, and the structure is frozen at every temperature. Anharmonicity, the long free paths of sound waves, any electrons' heat and a film's interfaces are left out.", "known_error": "It usually reads low, and it failed its check on changes. For about 35 chalcogenide glasses and films at room temperature, it gave a median of about 0.75 of the measured value, and 0.6 to 1.15 for eight in ten. Most bulk selenides read about 0.7, as did Ge₂Sb₂Te₅, the best-measured film, while one laboratory's films and two Te-rich glasses mostly read high. It followed the changes among bulk Ge–Ga–Se glasses, but among like tellurides it did worse than assuming none. Other temperatures are unchecked, and many such glasses soften or crystallise below 600 K.", "at_300_k_w_per_m_k": 0.187, "along_x_y_and_z_at_300_k_w_per_m_k": [0.152, 0.2, 0.207], "by_temperature_w_per_m_k": {"100 K": 0.158, "150 K": 0.172, "200 K": 0.18, "250 K": 0.184, "300 K": 0.187, "400 K": 0.189, "500 K": 0.191, "600 K": 0.191}}, "dielectric_response": {"method": "Perturbation theory in r²SCAN+rVV10 by our DFT code, on one shifted k-point, with the ions' part from the harmonic modes at Γ. One soft mode can dominate that part in a cell.", "known_error": "These weren't checked against measurements, and defect levels in a quenched cell's gap can inflate them. In 99 chalcogenide cells the electronic constant was a median 6% above that of a method in VASP, and the static one 9%. In this cell, the program warned that the k-points may be too few for this response.", "electronic_dielectric_constant": 8.36, "static_dielectric_constant": 42.6, "mean_born_charges_e": {"Ge": 2.52, "S": -1.92, "Sb": 1.95, "Se": -1.43}}, "run_times": ["r²SCAN+rVV10 relaxation, perturbation theory with a field and Allen–Feldman sums in our DFT code (100 atoms): 744 s on 16 vCPUs (AMD EPYC)."]}